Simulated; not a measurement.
{"formula": "ScAu8Ga2", "space_group": "C2/m", "property": "relaxed structure and formation energy", "method": {"name": "r²SCAN", "program": "dft", "known_error": "On alloys and other crystals with few anions or none in our tests, it missed measured formation enthalpies by 0.05 eV per atom and volumes by 1.5% on average. Its competing phases and elements may have used any of our builds. Put on one zero, their energies agreed within 0.13 meV per atom in nine of ten, but about one magnetic run in fifty ended in another state."}, "notes": ["The values with spin–orbit coupling rest on a further run, with no atom moved. All the others leave it out.", "The hull is built from a list of measured and predicted phases of these elements, in the same method. Most of those were relaxed by a learned potential and then loosely by DFT, which in a few left the potential's cell as it was.", "In our tests the cohesive energies of 22 transition metals missed by 0.4 eV per atom on average, and a compound carries its elements' errors in proportion.", "The states at the Fermi level are averaged over about 0.1 eV.", "A label such as Au1 counts that element's sites, in the structure's order.", "The formation energy is relative to hcp Sc (ferromagnetic in r²SCAN, unlike the real metal; the moments lower that metal by about 40 meV per Sc atom), fcc Au and α-Ga.", "Our list of phases has no other structure of this formula, so none was compared."], "caution": "Some of these results are doubtful; see the notes after them.", "values": {"formation_energy_eV_per_atom": -0.292, "energy_above_hull_meV_per_atom": 57, "cohesive_energy_eV_per_atom": 3.66, "band_gap_eV": 0.0, "states_at_fermi_level_per_eV_per_atom": 0.19, "unenhanced_sommerfeld_coefficient_mJ_per_K2_per_mol_of_atoms": 0.45, "density_g_per_cm3": 14.72, "volume_Å3_per_atom": 18.05, "magnetic_order": "none", "formation_energy_with_spin_orbit_eV_per_atom": -0.302, "band_gap_with_spin_orbit_eV": 0.0, "states_at_fermi_level_with_spin_orbit_per_eV_per_atom": 0.19, "dimensions_of_bonding": 3, "is_polar": false, "nearest_neighbours_Å": {"Au–Ga": 2.6, "Au–Au": 2.81, "Sc–Au": 2.85}, "neighbours": {"Sc": "12 Au at 2.85 to 3.09 Å [cuboctahedron]", "Au1": "3 Ga at 2.67 Å, 5 Au (2 at 2.82, 1 at 2.83 and 2 at 2.88 Å) and 1 Sc at 2.99 Å", "Au2": "2 Ga at 2.60 Å, 6 Au at 2.81 to 3.06 Å and 1 Sc at 3.09 Å", "Au3": "2 Ga at 2.79 Å, 7 Au at 2.81 to 3.19 Å and 2 Sc at 2.91 Å", "Au4": "7 Au at 2.82 to 3.19 Å and 2 Sc at 2.85 Å", "Ga": "7 Au (2 at 2.60, 3 at 2.67 and 2 at 2.79 Å)"}, "shortest_distances_of_other_pairs_Å": {"Ga–Ga": 3.38, "Sc–Sc": 3.71}, "lowest_mixture_of_other_formulas": [{"formula": "Au3Ga2", "space_group": "Pnma", "share_of_atoms": 0.455, "formation_energy_eV_per_atom": -0.187, "structure_is_from": "Alexandria"}, {"formula": "ScAu4", "space_group": "I4/m", "share_of_atoms": 0.455, "formation_energy_eV_per_atom": -0.582, "structure_is_from": "the Materials Project"}, {"formula": "Au", "share_of_atoms": 0.091}], "energy_above_that_mixture_meV_per_atom": 57}, "structure": {"cell": {"a": 16.022, "b": 3.706, "c": 7.096, "beta": 109.54}, "sites": [["Sc", "2a", 0, 0, 0], ["Au", "4i", 0.1282, 0, 0.4181], ["Au", "4i", 0.155, 0, 0.8329], ["Au", "4i", 0.3515, 0, 0.8743], ["Au", "4i", 0.4872, 0, 0.2934], ["Ga", "4i", 0.2774, 0, 0.3301]], "relaxed_in": "r²SCAN", "before_relaxation": {"source": "a calculated one from the Alexandria database", "space_group": "C2/m", "cell": {"a": 15.095, "b": 3.982, "c": 6.888, "beta": 106.42}, "sites": [["Sc", "2a", 0, 0, 0], ["Au", "4i", 0.1102, 0, 0.4501], ["Au", "4i", 0.1758, 0, 0.8928], ["Au", "4i", 0.3607, 0, 0.829], ["Au", "4i", 0.4651, 0, 0.2803], ["Ga", "4i", 0.2769, 0, 0.3382]]}}, "notes_on_the_results": {"notes": ["DFT reaches this structure both by itself and after a learned potential has taken the relaxation's first steps. No distortion of lower symmetry was looked for, except any that an order of spins or orbitals brings, so the crystal may be unstable against one.", "The crystal's relaxation moved far from the starting structure.", "No lower state came from starting with parallel spins."]}, "run_times": {"relaxation_and_ground_state": ["The learned potential PET-MAD, first guess at the structure, which DFT may not use (11 atoms): 10 s on 4 vCPUs (AMD EPYC).", "r²SCAN single point, 3 runs (11 atoms): from 24 s (48 k-points, spin-polarised) to 27 s (60 k-points, spin-polarised) on 4 vCPUs (Intel Xeon), summing to 76 s.", "r²SCAN single point, 3 runs (11 atoms): from 8 s (450 k-points) to 17 s (200 k-points, spin-polarised, light settings) on 16 vCPUs, summing to 40 s.", "r²SCAN relaxation, 5 runs (11 atoms): from 9 s (200 k-points, 2 steps) to 43 s (200 k-points, 13 steps) on 16 vCPUs (Intel Xeon), summing to 2.0 min.", "r²SCAN single point with band energies (11 atoms, 240 k-points, bands at 348 k-points): 22 s on 16 vCPUs (Intel Xeon).", "r²SCAN single point with density of states (11 atoms, 96 k-points, 768-point k-mesh for the density of states): 19 s on 16 vCPUs (Intel Xeon).", "r²SCAN+SOC single point with density of states (11 atoms, 96 k-points, 768-point k-mesh for the density of states): 51 s on 16 vCPUs (Intel Xeon).", "Together these used 73 vCPU-minutes."]}}